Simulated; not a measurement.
{"formula": "Cu2BeSnSe4", "space_group": "I-4", "property": "second-order optical susceptibility", "method": {"name": "r²SCAN perturbation theory to third order, for the electrons at low frequency with the ions held", "program": "The DFT code, with our own scripts for the figures over directions", "known_error": "The error of these figures isn't known, since our tests against measurement counted no such run."}, "notes": ["The response has local fields but no excitons, and keeps r²SCAN's own gap, which is about 0.5 eV on its k-mesh, though a mesh can miss the band edges.", "Copper's filled 3d levels lie too high in r²SCAN, which often makes the gap far too narrow, so the electrons' response may be several times too large.", "The values leave out spin–orbit coupling.", "The remaining notes are on the crystal's structure and ground state.", "r²SCAN puts Cu's and Ag's filled d levels too high, so such a compound's gap is typically 0.6 to 1.1 eV too narrow, and can close."], "caution": "Some of these results are doubtful; see the notes after them.", "structure": {"cell": {"a": 5.593, "c": 11.016}, "sites": [["Cu", "2a", 0, 0, 0], ["Cu", "2c", 0, 0.5, 0.25], ["Be", "2b", 0, 0, 0.5], ["Sn", "2d", 0, 0.5, 0.75], ["Se", "8g", 0.224, 0.2507, 0.3871]], "relaxed_in": "r²SCAN", "starting_structure": "a calculated one, made by putting other elements into a structure from the Materials Project or the Crystallography Open Database and relaxing it with the learned potential PET-OMat"}, "values": {"powder_d_pm_per_V": null, "largest_d_with_pump_and_harmonic_polarised_alike_pm_per_V": null}, "ground_state": {"method": "r²SCAN", "program": "dft", "energy_above_hull_meV_per_atom": 18, "magnetic_order": "none"}, "notes_on_the_results": {"notes": ["This run failed a check, so its figures are only in these notes, as calculated, and aren't given as values. In r²SCAN the least direct gap is only 0.48 eV, under our limit of 0.7 eV, below which a response of third order depends strongly on the gap, and may not be converged.", "d = χ⁽²⁾/2 in pm/V, with x, y and z along a, b and c: d₃₁ = +145, d₁₄ = −135, and symmetry gives the rest.", "Kurtz and Perry's root mean square over orientations, as for a powder, is 167 pm/V. With the pump and its harmonic polarised alike, d reaches 228 pm/V, at θ = 55° from z and φ = −21° from x.", "The electrons' refractive index at low frequency is 3.317 for light polarised across c and 3.333 along it. Miller's ratio, the powder's d over the cube of the mean susceptibility of 10.0, is 0.165 pm/V. The run bounds its own numerical error at 0.14 pm/V in an entry of d."]}, "run_times": {"this_property": ["r²SCAN DFPT Raman tensors and χ⁽²⁾ with their ground state (8 atoms, 4×4×4 k-mesh, 8×8×8 k-mesh for the density and further k-points of its own for the field's response): 13 min on 16 vCPUs (AMD EPYC)."]}}